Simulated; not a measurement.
{"formula": "ScSe2S", "space_group": "Cmcm", "property": "relaxed structure and formation energy", "method": {"name": "r²SCAN+rVV10", "program": "dft", "known_error": "On layered crystals in our tests, it missed measured formation enthalpies by 0.08 eV per atom and volumes by 1.9% on average. Its competing phases and elements may have used any of our builds. Put on one zero, their energies agreed within 0.13 meV per atom in nine of ten, but about one magnetic run in fifty ended in another state."}, "notes": ["A learned potential took the relaxation's first steps, and DFT finished it. No distortion of lower symmetry was looked for, except any that an order of spins or orbitals brings, so the crystal may be unstable against one.", "The hull is built from a list of measured and predicted phases of these elements, in the same method. Most of those were relaxed by a learned potential and then loosely by DFT, which in a few left the potential's cell as it was.", "In our tests the cohesive energies of 22 transition metals missed by 0.4 eV per atom on average, and a compound carries its elements' errors in proportion.", "The states at the Fermi level are averaged over about 0.1 eV.", "A label such as Se1 counts that element's sites, in the structure's order.", "The formation energy is relative to hcp Sc (ferromagnetic in r²SCAN+rVV10, unlike the real metal; the moments lower that metal by about 40 meV per Sc atom), trigonal Se and orthorhombic S₈.", "Our list of phases has no other structure of this formula, so none was compared."], "values": {"formation_energy_eV_per_atom": -1.24, "energy_above_hull_meV_per_atom": 95, "cohesive_energy_eV_per_atom": 4.41, "band_gap_eV": 0.0, "states_at_fermi_level_per_eV_per_atom": 0.14, "unenhanced_sommerfeld_coefficient_mJ_per_K2_per_mol_of_atoms": 0.33, "density_g_per_cm3": 4.86, "volume_Å3_per_atom": 20.06, "magnetic_order": "none", "dimensions_of_bonding": 2, "is_polar": false, "nearest_neighbours_Å": {"Sc–S": 2.62, "Se–Se": 2.65}, "neighbours": {"Sc": "5 S (1 at 2.62 and 4 at 2.73 Å) and 4 Se at 2.97 Å", "Se1": "4 Se at 2.65 Å and 2 Sc at 2.97 Å", "Se2": "4 Se at 2.65 Å and 2 Sc at 2.97 Å", "S": "5 Sc (1 at 2.62 and 4 at 2.73 Å)"}, "shortest_distances_of_other_pairs_Å": {"Sc–Sc": 3.74}, "lowest_mixture_of_other_formulas": [{"formula": "Sc2S3", "space_group": "Fddd", "share_of_atoms": 0.417, "formation_energy_eV_per_atom": -2.215, "structure_is_from": "the Materials Project"}, {"formula": "Se", "share_of_atoms": 0.375}, {"formula": "Sc2Se3", "space_group": "Fddd", "share_of_atoms": 0.208, "formation_energy_eV_per_atom": -1.976, "structure_is_from": "the Materials Project"}], "energy_above_that_mixture_meV_per_atom": 95}, "structure": {"cell": {"a": 3.739, "b": 22.869, "c": 3.754}, "sites": [["Sc", "4c", 0, 0.178, 0.25], ["Se", "4c", 0, 0.5773, 0.25], ["Se", "4c", 0, 0.9225, 0.25], ["S", "4c", 0, 0.2928, 0.25]], "relaxed_in": "r²SCAN+rVV10", "before_relaxation": {"source": "a calculated one from the Alexandria database", "space_group": "Cmcm", "cell": {"a": 3.778, "b": 24.307, "c": 3.778}, "sites": [["Sc", "4c", 0, 0.1822, 0.25], ["Se", "4c", 0, 0.5868, 0.25], ["Se", "4c", 0, 0.9132, 0.25], ["S", "4c", 0, 0.2904, 0.25]]}}, "notes_on_the_results": {"notes": ["Through its 4 Se and 5 S, Sc shares faces with 4 Sc, edges with 4 Sc, and corners with 4 Sc.", "The strongest bonds, judged by their lengths, form layers, and the shortest contact between those is Se–Se at 4.00 Å.", "No lower state came from starting with parallel spins."]}, "run_times": {"relaxation_and_ground_state": ["The learned potential PET-MAD, first guess at the structure, which DFT may not use (8 atoms): 12 s on 4 vCPUs (AMD EPYC).", "r²SCAN+rVV10 single point, 4 runs (8 atoms): from 8 s (200 k-points, spin-polarised, light settings) to 15 s (200 k-points, light settings) on 4 vCPUs, summing to 47 s.", "r²SCAN+rVV10 relaxation, 2 runs (8 atoms): 16 s (240 k-points, 8 steps) and 24 s (630 k-points, 6 steps) on 4 vCPUs (AMD EPYC 9R45).", "r²SCAN+rVV10 single point with band energies (8 atoms, 432 k-points, bands at 280 k-points): 18 s on 4 vCPUs (AMD EPYC 9R45).", "Together these used 7.8 vCPU-minutes."]}}